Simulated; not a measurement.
{"fragment": "PH3", "formula": "PH3", "face": "NiSi₂(111)", "about": "Part of a network of reactions for the thermal atomic layer deposition of NiSi2 on itself. The slab was cut from the crystal at rev-vdW-DF2's lattice (a = 5.437 Å), and is 10.9 Å thick, with its lowest 50% of atoms held and Si outermost. In rev-vdW-DF2 it had the lowest surface energy of 18 endings of 9 low-index faces that aren't polar, each in its smallest cell, at chemical potentials midway between those of the film's equilibria with its two neighbouring solids. In rev-vdW-DF2's tests of this slab with Cl, CO and an adatom, a finer k-mesh than the energies' moved an energy of adsorption by up to 0.02 eV (2.5%), a wider cell (where the site was the same) by 0.009 eV (1.1%), and more held layers by 0.01 eV (1.2%), where the percentages are of those energies' mean size.", "method": "Plane-wave PAW DFT. rev-vdW-DF2 made the structures and vibrations, from starts that learned potentials proposed, and r²SCAN+rVV10, optB88-vdW and RPBE are single points on those structures. optB88-vdW is close kin to rev-vdW-DF2, so their agreement shows little, and RPBE has no dispersion, so it binds large fragments too weakly. A star marks what is adsorbed. Each fragment is alone in its cell on a clean face, where a film that grows is crowded and rough. Energies are electronic, with no zero-point energy unless they say so. The slab is Ni36Si72, with its lowest 54 atoms held, in a cell of 1.15 nm² by 27.5 Å, with a dipole correction. Its k-mesh is 2×2 shifted for structures and 3×3 shifted for energies, which are extrapolated from a Gaussian smearing of 0.2 eV. Each energy had a search for lower electronic states. rev-vdW-DF2's also tested for a magnet, and the other methods have spin only where it found one. Free molecules and solids were relaxed in rev-vdW-DF2 too, in cells and meshes of their own, and each method has one cutoff for them and the slab. Atoms count as bonded within 1.22 times the sum of their covalent radii plus 0.1 Å, and hollows of different stacking aren't told apart. Wavenumbers are with the slab held still, so by the reduced mass the stretch of a bond to one of its atoms is too low, by up to about half where that atom is much the lighter.", "search": "The learned potential PET-MAD relaxed 32 starts, which were made by docking it at random sites. It then tried 16 changes to the lowest. Another learned potential relaxed 96 more starts. DFT relaxed 5 of the proposed structures.", "known_errors": ["Against 9 binding energies of H, O and small molecules on Ru, Rh and Ir, derived from measurements, the mean absolute error was 0.33 eV (29% of the mean size) in rev-vdW-DF2, 0.49 (43%) in r²SCAN+rVV10, 0.33 (29%) in optB88-vdW and 0.29 (25%) in RPBE. In rev-vdW-DF2, all of them were too strong. RPBE's error is mostly that of NH₃ and two alkanes, which it binds too weakly or not at all. In rev-vdW-DF2, 7 differences between them of over 0.2 eV (0.61 on average) were 25% off, and 100% had the right sign. So rev-vdW-DF2 missed our pass mark (0.2 eV and 25%, with differences under 50% off and 85% right in sign). Trends between faces are barely tested. No measured case had a halogen, a precursor or a large ligand, or was on Mo or a compound.", "A random 75 early fragments were searched again, about three times as hard and from another seed. In rev-vdW-DF2 that found a state over 0.1 eV lower (3% of a mean formation energy) in 6 of them, by at most 0.8 eV. The larger ones among them had had about 50 to 65 starts on PET-MAD, where later ones have 112."], "first_starts_that_became_something_else_on_PET-MAD": {"PH2* + H*": 1}, "adsorption_energy_eV": {"reaction": "PH3(g) → PH3*", "rev-vdW-DF2": -0.39, "r²SCAN+rVV10": -0.54, "optB88-vdW": -0.38, "RPBE": 0.05, "range": "0.59 eV, 174% of their mean size (0.16 eV without RPBE)", "signs": "differ, but only by RPBE's"}, "desorption": {"about": "Whole, by detailed balance with an ideal gas, assuming that every collision sticks with no barrier, on 15 sites a nm². It may react sooner. The adsorbate's atoms vibrate harmonically on a rigid slab, with imaginary modes and those under 50 cm⁻¹ raised to that, which understates the entropy of what is loosely bound.", "°C": [200, 300, 400], "rev-vdW-DF2_zero_point_change_on_adsorbing_eV": 0.07, "free_energy_of_adsorption_at_10_Pa_eV": {"rev-vdW-DF2": [0.74, 0.96, 1.17], "r²SCAN+rVV10": [0.59, 0.81, 1.02], "optB88-vdW": [0.75, 0.96, 1.18]}, "log10_rate_constant_per_s": {"rev-vdW-DF2": [12.0, 12.5, 12.8], "r²SCAN+rVV10": [10.4, 11.2, 11.7], "optB88-vdW": [12.1, 12.6, 12.9], "range": [1.7, 1.4, 1.2]}, "unbound_at_this_structure_or_too_weakly_bound_for_a_rate_in": ["RPBE"]}, "in_rev-vdW-DF2": {"bonded": "P to 1 Si", "bonds_to_the_slab_Å": {"P1–Si(s)": [2.33]}, "own_bonds_Å": {"P1–H2": 1.42, "P1–H3": 1.42, "P1–H4": 1.42}, "bader_charge_e": 0.02, "bader_charges_e": {"P1": 1.29, "H2": -0.42, "H3": -0.42, "H4": -0.42}, "work_function_eV": {"clean": 4.74, "with_it": 3.88}, "largest_move_of_a_slab_atom_Å": 0.11, "wavenumbers_cm-1": "28 29 184 189 388 390 920 1030 1032 2322 2351 2359", "poses_and_their_eV_above_it_on_the_structures_mesh": [["P to 1 Si", 0.0], ["no bond to the slab", 0.14], ["P to 1 Ni", 0.3]], "structure_Å": "P1 0.00 0.00 2.22; H2 -1.15 -0.64 2.77; H3 1.05 -0.64 2.93; H4 -0.05 1.27 2.86; Si(s) 0.12 0.00 -0.11"}, "run_times": ["a search for a fragment's poses with the learned potential PET-MAD (112 atoms): 337 s on 16 vCPUs (Intel Xeon).", "relaxations with a learned potential, and not DFT (112 atoms): 8 s on one shared H100.", "rev-vdW-DF2 relaxation of a slab, 6 runs (108 to 112 atoms): 33 to 164 s each on 16 vCPUs (AMD EPYC, Intel Xeon).", "rev-vdW-DF2 single point on a slab, with a search for lower electronic states, 3 runs (108 to 112 atoms): 26 to 481 s each on 16 vCPUs (AMD EPYC, Intel Xeon).", "r²SCAN+rVV10 single point on a slab, with a search for lower electronic states, 2 runs (108 to 112 atoms): 128 to 408 s each on 16 vCPUs (AMD EPYC, Intel Xeon).", "optB88-vdW single point on a slab, with a search for lower electronic states, 2 runs (108 to 112 atoms): 46 to 47 s each on 16 vCPUs (AMD EPYC).", "RPBE single point on a slab, with a search for lower electronic states, 2 runs (108 to 112 atoms): 45 to 197 s each on 16 vCPUs (AMD EPYC, Intel Xeon).", "rev-vdW-DF2 force constants of an adsorbate by finite differences in the DFT code (112 atoms): 616 s on 16 vCPUs (Intel Xeon)."]}